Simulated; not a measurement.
{"formula": "Ba2CaAl2P4", "space_group": "C2/m", "property": "point defect", "of": {"defect": "La on Ca's site"}, "method": {"name": "r²SCAN+rVV10 supercell at one k-point, searched from several starting structures in PBEsol, corrected for its size, and set against HSE06's band edges", "program": "VASP 6.6.1, with our DFT code for the band edges and the permittivity, and pydefect 0.10.1 for the correction"}, "notes": ["Charges from +1 to −1 were calculated, in a supercell of 54 atoms whose images lie 10.7 Å apart. There, at one mean-value k-point, away from Γ, VASP relaxed ten defect structures with PBEsol, and then, with r²SCAN+rVV10, the best at each charge that the defect held. A relaxation stops, often at its first step in the second functional, once it is predicted to gain under 4 meV more in the first or 8 meV in the second, and that gain is counted. One that runs out of steps may have up to 50 meV left. The size correction (after Kumagai and Oba) uses a static permittivity of 14.5 to 17.1 by axis.", "Only the nearest neighbours are listed, so longer bonds may be left out."], "caution": "Some of these results are doubtful; see the notes after them.", "structure": {"cell": {"a": 15.568, "b": 4.015, "c": 7.581, "beta": 109.69}, "sites": [["Ba", "4i", 0.1233, 0, 0.5421], ["Ca", "2a", 0, 0, 0], ["Al", "4i", 0.329, 0, 0.0229], ["P", "4i", 0.2109, 0, 0.1747], ["P", "4i", 0.4723, 0, 0.2469]], "relaxed_in": "r²SCAN+rVV10", "starting_structure": "a calculated one from the Alexandria database"}, "values": {"host_band_gap_eV": 1.01, "stable_charges": [1, 0], "transition_levels": [{"charges": "+1/0", "above_valence_band_eV": 1.0, "below_conduction_band_eV": 0.02, "kind": "shallow donor"}], "formation_energy_with_fermi_level_at_valence_band_top_eV": {"+1": -0.71, "0": 0.28}, "formation_energy_with_fermi_level_in_mid_gap_eV": -0.21, "growth_for_these_energies": {"favours_the_defect": "most", "chemical_potentials_from_elements_at_0_K_eV": {"La": -2.04, "Ca": -1.44}, "in_equilibrium_with": ["the phases into which the crystal would decompose, in its place", "elemental Al", "solid Ba₃Al₂P₄ from the Materials Project", "solid Ca₃Al₂P₄ from the Materials Project", "solid LaP from the Materials Project", "solid Ba₃Al₃P₅ from the Materials Project"]}}, "ground_state": {"method": "r²SCAN+rVV10", "program": "our DFT code", "energy_above_hull_meV_per_atom": 6, "magnetic_order": "none"}, "notes_on_the_results": {"notes": ["Aligned by the mean electrostatic potential, HSE06's valence-band top lies 0.27 eV below r²SCAN+rVV10's, and its conduction-band bottom 0.11 eV above r²SCAN+rVV10's, whose gap is 0.64 eV with the supercell's settings. Unless it is said below, a deep level stays put while those edges move, so its depth changes by that edge's shift.", "The level (+1/0) is shallow: no deeper state of its electron was found by a search that began in PBEsol, and a hydrogen-like model with a calculated band mass of 0.34 free-electron masses binds it by roughly 0.018 eV.", "At a charge of +1, it has 6 P at 2.91 to 3.07 Å and 4 Al at 3.43 Å, where Ca had 6 P at 2.87 to 3.10 Å and 4 Al at 3.38 Å.", "These energies put the crystal 6 meV per atom above its competing phases of other formulas, which is within the functional's error, so it is taken as level with them, which narrows the chemical potentials' range or fixes them.", "Where La has a partly filled d or f shell, its levels are less sure, since r²SCAN misplaces such a shell. At a charge of −1 the extra electrons spread widely from each of the search's usual starting structures that settled in PBEsol, whose conduction band lies too low. So four distorted starting structures were relaxed again at a k-point where that band lies 0.05 eV higher. None gave a settled structure with those electrons localised in the gap. A DX centre isn't ruled out.", "With the Fermi level less than 0.71 eV above the valence-band top its energy is below zero, so it would form until it had pushed the Fermi level back.", "The remaining notes are on the crystal's structure and ground state.", "At its size, the gap in r²SCAN+rVV10 is typically 20 to 40% too narrow, by our tests, and can be under half the real one."], "on_the_method": {"known_error": "Twenty donors' levels were 0.15 eV from measured ones on average, but the seven deeper than 0.1 eV were 0.4 off and the worst 1.4; formation energies were 0.5 eV off for Schottky and Frenkel pairs, nearly all in halides, and a like calculation of neutral oxygen vacancies was 0.8 eV off."}}, "run_times": {"this_property": ["Our DFT code, r²SCAN single point, 2 runs (9 atoms): 9 s (48 k-points) and 17 s (200 k-points) on 4 vCPUs (AMD EPYC).", "Our DFT code, r²SCAN single point with band energies (9 atoms, 108 k-points, bands at 179 k-points): 9 s on 16 vCPUs (AMD EPYC).", "Our DFT code, r²SCAN single point with band energies, 2 runs (9 atoms, 108 k-points): 12 s (bands at 37 k-points) and 20 s (bands at 32 k-points) on 4 vCPUs (AMD EPYC).", "Our DFT code, HSE06 single point with band energies (9 atoms, 80 k-points, bands at 3 k-points): 2.0 min on 16 vCPUs (AMD EPYC).", "Our DFT code, r²SCAN single point with band energies (9 atoms, 96 k-points, bands at 4 k-points): 12 s on 4 vCPUs (AMD EPYC).", "Our DFT code, r²SCAN DFPT Γ-point phonons, permittivity and Born charges with their ground state (9 atoms, 200 k-points, 945-point k-mesh for the density and further k-points of its own for the field's response): 1.7 min on 16 vCPUs (AMD EPYC).", "pydefect, finite-size charge corrections, 9 runs: 2 s each on 4 vCPUs (Intel Xeon), summing to 18 s.", "Its runs, timed or not, include those on the perfect crystal, and any on an element, but not those behind its hull of competing phases."]}}